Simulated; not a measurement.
{"formula": "NaMg2(SeO3)2(OH)", "space_group": "Pnma", "property": "dielectric response", "method": {"name": "r²SCAN perturbation theory, at 0 K", "program": "dft"}, "notes": ["Harmonic stretches of bonds to H lie several per cent above the real ones.", "Any group that turns in the real crystal, and would add to the static permittivity, is held here in one orientation.", "The indices and the reflectance, at normal incidence, hold well below the gap and above the vibrations, and the polarisability is by Clausius and Mossotti's relation. A single permittivity is a mean over directions, and the single index and the reflectance follow from the mean electronic permittivity. The principal indices are listed lowest first, and the birefringence is their spread.", "Tensors have x along a and y in the plane of a and b, and a Born tensor is that of the atom at its site's listed position, with a row for each direction of the field. An element's sites are numbered in the structure's order.", "The listed frequencies are harmonic, at Γ and transverse, with each degenerate set given once. Stability away from Γ wasn't calculated.", "The remaining notes are on the crystal's structure and ground state.", "The gap in r²SCAN is typically 20 to 30% too narrow, by our tests."], "structure": {"cell": {"a": 13.232, "b": 6.049, "c": 8.265}, "sites": [["Na", "4c", 0.2502, 0.25, 0.3737], ["Mg", "4a", 0, 0, 0], ["Mg", "4c", 0.1131, 0.25, 0.7162], ["H", "4c", 0.1599, 0.25, 0.0328], ["Se", "4c", 0.3287, 0.25, 0.7269], ["Se", "4c", 0.4724, 0.25, 0.1199], ["O", "4c", 0.0871, 0.25, 0.47], ["O", "4c", 0.1001, 0.25, 0.9665], ["O", "4c", 0.3927, 0.25, 0.5446], ["O", "8d", 0.0182, 0.5303, 0.7494], ["O", "8d", 0.244, 0.0422, 0.697]], "relaxed_in": "r²SCAN", "starting_structure": "a calculated one from the Materials Project"}, "values": {"static_permittivity": 5.88, "electronic_permittivity": 2.78, "ionic_permittivity": 3.1, "refractive_index": 1.67, "principal_refractive_indices": [1.64, 1.662, 1.698], "birefringence": 0.058, "reflectance_below_the_gap": 0.063, "electronic_polarisability_Å3_per_formula_unit": 14.7, "static_permittivity_tensor": [[5.97, 0, 0], [0, 6.4, 0], [0, 0, 5.26]], "electronic_permittivity_tensor": [[2.76, 0, 0], [0, 2.88, 0], [0, 0, 2.69]], "born_charges_e": [{"site": "Na", "mean": 1.1, "tensor": [[1.11, 0, 0.06], [0, 1.09, 0], [0.1, 0, 1.1]]}, {"site": "Mg1", "mean": 2.16, "tensor": [[2.07, -0.29, 0.13], [-0.1, 2.02, 0.31], [0.12, -0.37, 2.4]]}, {"site": "Mg2", "mean": 2.14, "tensor": [[2.39, 0, 0.15], [0, 1.99, 0], [0.04, 0, 2.04]]}, {"site": "H", "mean": 0.4, "tensor": [[0.3, 0, -0.05], [0, 0.5, 0], [-0.04, 0, 0.41]]}, {"site": "Se1", "mean": 2.32, "tensor": [[2.74, 0, -0.5], [0, 2.53, 0], [-0.2, 0, 1.69]]}, {"site": "Se2", "mean": 2.49, "tensor": [[1.75, 0, -0.48], [0, 3.18, 0], [-0.46, 0, 2.53]]}, {"site": "O1", "mean": -1.45, "tensor": [[-1.76, 0, -0.41], [0, -1.08, 0], [-0.86, 0, -1.52]]}, {"site": "O2", "mean": -1.43, "tensor": [[-1.34, 0, 0.1], [0, -1.41, 0], [0.07, 0, -1.52]]}, {"site": "O3", "mean": -1.57, "tensor": [[-1.7, 0, 0.96], [0, -1.19, 0], [0.38, 0, -1.82]]}, {"site": "O4", "mean": -1.66, "tensor": [[-1.07, 0.12, -0.11], [-0.12, -2.16, 0.87], [0.25, 0.48, -1.76]]}, {"site": "O5", "mean": -1.42, "tensor": [[-1.71, -0.34, -0.19], [-0.69, -1.65, -0.22], [0.04, 0.09, -0.9]]}], "infrared_active_frequencies_cm-1": [67, 76, 89, 90, 126, 135, 142, 143, 161, 161, 167, 167, 178, 201, 218, 222, 222, 229, 236, 245, 247, 250, 265, 281, 300, 302, 304, 317, 325, 345, 355, 359, 367, 370, 385, 408, 411, 423, 448, 449, 466, 470, 477, 485, 491, 509, 515, 539, 551, 612, 715, 719, 724, 753, 771, 776, 779, 786, 807, 815, 839, 848, 3802, 3803], "permittivity_that_each_adds": [0.0, 0.0, 0.0, 0.04, 0.0, 0.01, 0.02, 0.0, 0.01, 0.0, 0.05, 0.09, 0.22, 0.13, 0.01, 0.03, 0.16, 0.01, 0.0, 0.0, 0.0, 0.0, 0.06, 0.0, 0.27, 0.08, 0.02, 0.29, 0.02, 0.0, 0.0, 0.01, 0.0, 0.16, 0.01, 0.29, 0.03, 0.18, 0.01, 0.04, 0.06, 0.0, 0.04, 0.11, 0.05, 0.03, 0.0, 0.03, 0.01, 0.06, 0.03, 0.21, 0.06, 0.0, 0.1, 0.0, 0.0, 0.0, 0.03, 0.0, 0.01, 0.0, 0.0, 0.0], "other_optical_frequencies_cm-1": [31, 46, 64, 69, 85, 92, 105, 112, 116, 119, 122, 123, 125, 125, 140, 142, 152, 154, 160, 166, 173, 179, 186, 192, 207, 209, 213, 220, 230, 245, 249, 252, 255, 255, 261, 264, 267, 270, 271, 278, 294, 297, 324, 325, 335, 336, 356, 357, 361, 365, 367, 373, 373, 382, 393, 398, 415, 415, 424, 439, 444, 453, 466, 473, 490, 512, 514, 521, 602, 606, 607, 714, 729, 730, 731, 733, 746, 755, 762, 768, 779, 779, 787, 807, 823, 831, 833, 3802, 3804], "highest_polar_longitudinal_frequency_cm-1": 3804}, "ground_state": {"method": "r²SCAN", "program": "dft", "energy_above_hull_meV_per_atom": 0, "magnetic_order": "none"}, "notes_on_the_results": {"notes": ["Of the 3.10 that the ions add to the mean permittivity, 0.29 comes from the vibration at 317 cm⁻¹ (kinetic energy 59% Mg and 33% O), 0.29 from that at 408 cm⁻¹ (50% O and 47% Mg) and 0.27 from that at 300 cm⁻¹ (59% Mg and 40% O). The lowest vibration that adds 0.1 or more is at 178 cm⁻¹ (39% Na, 31% O and 24% Se), and adds 0.22. The polar vibrations' mean frequency, weighted by what each adds and taken over inverse squares, is 298 cm⁻¹. That leaves out those under 167 cm⁻¹, which together add only 0.09.", "The lowest optical vibration's kinetic energy is 41% Se, 38% O and 19% Mg, and the highest one's 94% H.", "The structure's symmetry forbids piezoelectricity."], "on_the_method": {"known_error": "In our tests against measurements, in r²SCAN, electronic permittivities of main-group and closed-shell compounds were typically 4% too high (65 crystals), and static ones under 20 were 4% off (85, mostly measured at room temperature), but no tested crystal was molecular or hydrogen-bonded."}}, "run_times": {"this_property": ["r²SCAN DFPT Γ-point phonons, permittivity and Born charges with their ground state (52 atoms, 18 k-points, further k-points of its own for the field's response): 1.8 min on 16 vCPUs (AMD EPYC)."]}}